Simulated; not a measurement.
{"formula": "Cu2TiSe3", "space_group": "P2_1/m", "property": "Bader charges", "method": {"name": "r²SCAN+rVV10, with Bader's analysis of the density", "program": "our DFT code", "known_error": "In our tests on over 100 crystals, our DFT code's and VASP's mean charges of an element differed by 0.01 e in the median, and by about 0.3 e at most, in perchlorates, where our DFT code's match a calculation with all the electrons."}, "notes": ["Sites are numbered by element in the order of the structure's list, and are given only where an element's atoms differ by 0.05 e or more.", "A Bader charge is not an oxidation state: in a salt it's usually smaller, and in an alloy it also counts how the atoms share the space.", "Our own script averages the atoms' charges, and gives any maximum of the density on a bond between two like atoms of a non-metal or metalloid to those atoms.", "The remaining notes are on the crystal's structure and ground state.", "r²SCAN+rVV10 puts Cu's and Ag's filled d levels too high, so such a compound's gap is typically 0.6 to 1.1 eV too narrow, and can close."], "values": {"mean_charges_e": {"Cu": 0.28, "Ti": 1.62, "Se": -0.73}, "charges_of_unlike_sites_e": {"Cu1": 0.25, "Cu2": 0.32, "Se1": -0.65, "Se2": -0.76, "Se3": -0.78}, "mean_basin_volumes_Å3": {"Cu": 12.9, "Ti": 9.9, "Se": 28.5}}, "structure": {"cell": {"a": 6.97, "b": 3.629, "c": 9.771, "beta": 101.32}, "sites": [["Cu", "2e", 0.059, 0.25, 0.4263], ["Cu", "2e", 0.5939, 0.25, 0.0813], ["Ti", "2e", 0.2386, 0.25, 0.7089], ["Se", "2e", 0.5727, 0.25, 0.827], ["Se", "2e", 0.7169, 0.25, 0.4812], ["Se", "2e", 0.9388, 0.25, 0.1765]], "relaxed_in": "r²SCAN+rVV10", "starting_structure": "a calculated one from the Alexandria database"}, "ground_state": {"method": "r²SCAN+rVV10", "program": "our DFT code", "energy_above_hull_meV_per_atom": 32, "magnetic_order": "none"}, "notes_on_the_results": {"notes": ["The remaining notes are on the crystal's structure and ground state.", "The crystal lies 32 meV per atom above another structure of this formula, one built by analogy with a form of Cu₂TiTe₃, in space group C2/m."]}, "run_times": {"this_property": ["Our DFT code, r²SCAN+rVV10 single point with Bader charges (12 atoms, 150 k-points): 16 s on 16 vCPUs (AMD EPYC)."]}}